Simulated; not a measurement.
{"formula": "HfRhAu", "space_group": "P4/nmm", "property": "Mössbauer parameters", "of": {"nucleus": "197Au"}, "method": {"name": "r²SCAN", "program": "dft", "known_error": "Those of linear gold(I) were 11 to 38% too small, and those of square-planar gold(III) up to 1.9 mm/s off, most of all where the measured one is near zero."}, "notes": ["Spin–orbit coupling is left out, which can move the gradients at and beside Hf and Au. In our tests it moved some heavy elements' by next to nothing, and Bi's in Bi₂Se₃ by over half.", "The line was fitted to shifts from −1.47 to +2.45 mm/s, so one outside that range may be further off."], "structure": {"origin_choice": 2, "cell": {"a": 3.443, "c": 8.775}, "sites": [["Hf", "2c", 0.25, 0.25, 0.2271], ["Rh", "2c", 0.25, 0.25, 0.9057], ["Au", "2c", 0.25, 0.25, 0.5866]], "relaxed_in": "r²SCAN", "starting_structure": "a calculated one from the Open Quantum Materials Database"}, "values": {"sites": {"Au": {"isomer_shift_mm_per_s": null, "quadrupole_splitting_mm_per_s": -2.06, "Vzz_1e21_V_per_m2": -19.4, "asymmetry": 0, "Vzz_axis": "along c (towards a neighbouring Rh)"}}}, "ground_state": {"method": "r²SCAN", "program": "dft", "energy_above_hull_meV_per_atom": 53, "magnetic_order": "none"}, "notes_on_the_results": {"notes": ["The parameters are for atoms at rest. Velocities are for the γ ray of 77.3 keV. The splitting has the sign of eQVzz, for the ground level's tabulated quadrupole moment Q of +547 mb (Stone, IAEA, INDC(NDS)-0833, 2021).", "At Au the isomer shift comes out as +3.86 mm/s.", "By Löwdin's projections in the DFT code, Au's d orbitals hold 9.62 electrons, and dxy + dx²−y² − (dxz + dyz)/2 − dz² is +0.02, with z along the axis of Vzz. These counts move charge from anions to cations, so they compare only between sites with like neighbours, and to about 0.03 electron. A positive imbalance makes Vzz more positive, but uneven p orbitals, which aren't counted, often outweigh it.", "The isomer shift is against a source in Pt, from the density at the nucleus by a straight line that is fitted to the measured shifts of 12 sites. It misses those by nearly a fifth of their range, so the shift isn't given as a value."]}, "run_times": {"this_property": ["r²SCAN single point with electric field gradients (6 atoms, 3,888 k-points): 53 s on 4 vCPUs (Intel Xeon).", "r²SCAN single point with electric field gradients on a coarser k-mesh as a check (6 atoms, 1,690 k-points): 44 s on 4 vCPUs (Intel Xeon).", "r²SCAN single point (6 atoms, 784 k-points): 12 s on 4 vCPUs (AMD EPYC).", "Together these used 7.3 vCPU-minutes."]}}